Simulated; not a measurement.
{"formula": "Au6Zn5Ga", "space_group": "Cmmm", "property": "Bader charges", "method": {"name": "r²SCAN, with Bader's analysis of the density", "program": "our DFT code", "known_error": "In our tests on over 100 crystals, our DFT code's and VASP's mean charges of an element differed by 0.01 e in the median, and by about 0.3 e at most, in perchlorates, where our DFT code's match a calculation with all the electrons."}, "notes": ["A Bader charge is not an oxidation state: in a salt it's usually smaller, and in an alloy it also counts how the atoms share the space.", "Our own script averages the atoms' charges, and gives any maximum of the density on a bond between two like atoms of a non-metal or metalloid to those atoms.", "Electrons between the atoms, as in an electride, count as an atom's unless the density has a maximum there.", "The values leave out spin–orbit coupling."], "values": {"mean_charges_e": {"Au": -0.64, "Zn": 0.63, "Ga": 0.66}, "mean_basin_volumes_Å3": {"Au": 20.0, "Zn": 11.3, "Ga": 12.5}}, "structure": {"cell": {"a": 4.422, "b": 13.302, "c": 6.438}, "sites": [["Au", "4k", 0, 0, 0.2509], ["Au", "8n", 0, 0.333, 0.2472], ["Zn", "2b", 0.5, 0, 0], ["Zn", "4i", 0, 0.1659, 0], ["Zn", "4j", 0, 0.1701, 0.5], ["Ga", "2c", 0.5, 0, 0.5]], "relaxed_in": "r²SCAN", "starting_structure": "a calculated one from the Alexandria database"}, "ground_state": {"method": "r²SCAN", "program": "our DFT code", "energy_above_hull_meV_per_atom": 44, "magnetic_order": "none"}, "notes_on_the_results": {"notes": ["The remaining notes are on the crystal's structure and ground state.", "The crystal's relaxation began in space group C2/m with 12 atoms in the primitive cell, and ended within 0.03 Å of the higher symmetry of space group Cmmm."]}, "run_times": {"this_property": ["Our DFT code, r²SCAN single point with Bader charges (12 atoms, 480 k-points): 34 s on 16 vCPUs (Intel Xeon)."]}}